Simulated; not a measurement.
{"material": "HfGe₂ on c-BN(001)", "family": "contacts to nitride semiconductors", "design": {"semiconductor": "c-BN", "face": "(001)", "contact": "HfGe2"}, "name": "HfGe₂ on c-BN(001)", "semiconductor": "c-BN", "semiconductor_face": "(001)", "contact": "HfGe2", "contact_structure": "C49", "contact_space_group": "Cmcm", "spin": "none, so any magnetic order is left out", "terminating_element": null, "segregated_element": null, "method": "Periodic cells of alternating semiconductor and contact, each with two interfaces and its own orientation of the contact, which takes the strain. The learned potential PET-MAD chose each cell's endings and arrangement. Our DFT code then relaxed all but the semiconductor's middle in r²SCAN (PAW, 480 eV). A barrier joins r²SCAN's Fermi level to the bulk's HSE06 band edges through the electrostatic potential in that middle, with spin–orbit coupling in the valence edge. It and the interface energy are means of the cell's two interfaces. The interface energy is against the bulk semiconductor and the strained contact, whose strain energy is the learned potential's, at the chemical potentials given, which are in the middle of any range that is left free, and against the pure element for any added atoms. That with no reservoir has each cell at the potentials that favour it least, of those that the two crystals allow. A relaxation has settled once its forces are under 0.12 eV/Å and the next step promises under 0.03 eV, or once they are under 0.35 eV/Å and two steps have gained under 0.03 eV.", "check_against_measurements": {"summary": "This method failed its comparison with measurements on such contacts. Against published electron barriers of 13 contacts on GaN and AlN, it was 1.16 eV off (root mean square), though studies of n-type and p-type layers differ by more than that among themselves. Within one study, the difference between two contacts was 1.00 eV off, which is worse than the 0.42 eV of predicting none. AlGaN₂, BN, most compounds and interface energies are unchecked. That comparison came before the search was made to favour stoichiometric faces, and a rerun of most of its cases was still worse than predicting none. The calculated gaps of GaN and AlN are 3.15 and 5.61 eV, against a measured 3.43 (Liu et al., MRS Proceedings) and 6.02 (Physical Review B 82, 075208, 2010). So these values are this method's, and aren't known to be a real contact's.", "properties": {}}, "notes": ["with one cell, the barrier is that of the arrangement found, and another search could give a different one", "every interface is clean and at 0 K; the search lets the outer 3 to 4 Å of each crystal mix, which for a reactive metal can take up most or all of the contact, as that may be only 11 Å thick", "the search is short and can miss the lowest arrangement, and the barriers have no image lowering or band bending", "the k-mesh is shifted to leave out the zone's centre, so states at a band's very edge aren't sampled; a negative barrier means that the Fermi level lies in the band, and its size is rough", "VASP supplied the band edges' small steps from the k-mesh to the true extrema, and the spin–orbit shift", "in choosing the cells, any more or less N than a stoichiometric face has was priced at whichever end of the semiconductor's range of chemical potentials favours it least"], "caution": "Some of these results are doubtful; see the notes after them.", "electron_barrier_eV": 4.18, "hole_barrier_eV": 1.61, "hse06_band_gap_eV": 5.78, "interface_energy_J_per_m2": 1.48, "interface_energy_with_no_reservoir_J_per_m2": 3.54, "values_are": "means over the cells", "cells_without_a_result": 0, "barrier_standard_error_eV": 0.27, "barrier_standard_error_is": "from the 0.27 eV by which such a contact's cells usually scatter", "chemical_potentials_against_the_elements_eV": {"B": -1.32, "N": -1.32, "Hf": -0.72, "Ge": -0.36}, "cells": [{"contact_face": "(010)", "contact_strains_percent": [-3.6, -4.6], "area_angstrom2": 26.1, "formula": "B36Ge12Hf8N40", "electron_barrier_eV": 4.18, "hole_barrier_eV": 1.61, "interface_energy_J_per_m2": 1.48, "k_mesh": [6, 6, 1], "largest_force_eV_per_angstrom": 0.297, "relaxation_settled": true, "thickest_mixed_layer_angstrom": 0.0, "contact_atoms": 20, "contact_atoms_over_3.6_angstrom_from_the_semiconductors": 8, "structure_from_the_learned_potential": {"lattice_angstrom": [[5.11, 0.0, 0.0], [0.0, 5.11, 0.0], [0.01, -2.547, 31.093]], "species": ["Ge", "Ge", "Ge", "Ge", "Hf", "Hf", "N", "N", "N", "N", "B", "B", "B", "B", "N", "N", "N", "N", "B", "B", "B", "B", "N", "N", "N", "N", "B", "B", "B", "B", "N", "N", "N", "N", "B", "B", "B", "B", "N", "N", "N", "N", "B", "B", "B", "B", "N", "N", "N", "N", "B", "B", "B", "B", "N", "N", "N", "N", "B", "B", "B", "B", "N", "N", "N", "N", "B", "B", "B", "B", "N", "N", "N", "N", "B", "B", "B", "B", "N", "N", "N", "N", "Hf", "Hf", "Ge", "Ge", "Ge", "Ge", "Hf", "Hf", "Ge", "Ge", "Ge", "Ge", "Hf", "Hf"], "cartesian_positions_angstrom": [[3.843, 2.549, -11.64], [1.288, 5.104, -11.64], [1.288, 2.548, -11.64], [3.843, 5.103, -11.64], [2.553, 3.829, -9.311], [5.108, 1.274, -9.311], [1.278, 5.112, -8.133], [3.833, 2.557, -8.133], [3.831, 5.111, -8.131], [1.276, 2.556, -8.131], [5.11, 2.611, -7.243], [2.555, 0.057, -7.243], [2.555, 2.499, -7.243], [5.11, 5.054, -7.243], [5.109, 1.277, -6.314], [2.554, 3.832, -6.314], [2.555, 1.278, -6.3], [5.109, 3.833, -6.301], [3.841, 1.278, -5.411], [1.27, 1.278, -5.411], [3.825, 3.833, -5.411], [1.286, 3.832, -5.411], [1.278, 5.11, -4.51], [1.277, 2.555, -4.51], [3.832, 5.11, -4.51], [3.832, 2.555, -4.51], [2.555, 2.554, -3.61], [2.556, 0.001, -3.61], [5.111, 2.556, -3.61], [5.11, -0.001, -3.61], [2.555, 3.832, -2.71], [2.555, 1.278, -2.71], [5.11, 3.832, -2.71], [5.11, 1.278, -2.71], [3.832, 1.278, -1.807], [3.832, 3.832, -1.807], [1.278, 1.278, -1.807], [1.278, 3.832, -1.807], [3.832, 2.555, -0.903], [3.832, 5.11, -0.903], [1.278, 2.555, -0.903], [1.278, 5.11, -0.903], [0.0, 0.0, 0.0], [0.0, 2.555, 0.0], [2.555, 0.0, 0.0], [2.555, 2.555, 0.0], [0.0, 1.278, 0.903], [0.0, 3.832, 0.903], [2.555, 1.278, 0.903], [2.555, 3.832, 0.903], [1.278, 3.832, 1.807], [1.278, 1.278, 1.807], [3.832, 3.832, 1.807], [3.832, 1.278, 1.807], [1.278, 5.11, 2.71], [1.278, 2.555, 2.71], [3.832, 5.11, 2.71], [3.832, 2.555, 2.71], [2.557, 2.555, 3.612], [2.555, 0.0, 3.611], [-0.0, 2.556, 3.611], [0.002, 0.001, 3.612], [5.109, 1.278, 4.511], [-0.0, 3.833, 4.511], [2.555, 1.277, 4.51], [2.555, 3.833, 4.51], [1.279, 3.825, 5.412], [3.833, 1.27, 5.413], [1.279, 1.286, 5.412], [3.833, 3.84, 5.413], [3.833, 2.555, 6.302], [1.278, 5.11, 6.301], [3.833, 0.0, 6.314], [1.278, 2.555, 6.314], [2.5, 0.0, 7.245], [5.055, 2.555, 7.245], [2.614, 2.556, 7.245], [0.059, 0.001, 7.245], [2.555, 3.834, 8.132], [5.11, 1.279, 8.132], [5.111, 3.833, 8.134], [2.556, 1.277, 8.134], [3.838, 0.003, 9.314], [1.283, 2.558, 9.315], [0.02, 1.283, 11.631], [2.575, 3.838, 11.631], [2.576, 1.286, 11.635], [0.021, 3.841, 11.635], [3.851, 2.56, 13.821], [1.296, 0.005, 13.821], [1.297, 2.56, 14.671], [3.852, 0.005, 14.671], [2.573, 1.279, 16.416], [0.018, 3.834, 16.416], [0.017, 1.279, 17.265], [2.572, 3.834, 17.265]]}, "structure_relaxed_in_r2scan": {"lattice_angstrom": [[5.11, 0.0, 0.0], [0.0, 5.11, 0.0], [-0.013, -2.548, 31.097]], "species": ["Ge", "Ge", "Ge", "Ge", "Hf", "Hf", "N", "N", "N", "N", "B", "B", "B", "B", "N", "N", "N", "N", "B", "B", "B", "B", "N", "N", "N", "N", "B", "B", "B", "B", "N", "N", "N", "N", "B", "B", "B", "B", "N", "N", "N", "N", "B", "B", "B", "B", "N", "N", "N", "N", "B", "B", "B", "B", "N", "N", "N", "N", "B", "B", "B", "B", "N", "N", "N", "N", "B", "B", "B", "B", "N", "N", "N", "N", "B", "B", "B", "B", "N", "N", "N", "N", "Hf", "Hf", "Ge", "Ge", "Ge", "Ge", "Hf", "Hf", "Ge", "Ge", "Ge", "Ge", "Hf", "Hf"], "cartesian_positions_angstrom": [[3.845, 2.554, -11.666], [1.29, 5.109, -11.666], [1.29, 2.553, -11.664], [3.845, 5.108, -11.665], [2.564, 3.832, -9.296], [5.119, 1.277, -9.296], [1.291, 5.115, -8.149], [3.846, 2.56, -8.149], [3.845, 5.105, -8.148], [1.29, 2.55, -8.148], [5.122, 2.611, -7.239], [2.567, 0.056, -7.239], [2.568, 2.498, -7.24], [5.123, 5.052, -7.24], [5.119, 1.275, -6.323], [2.565, 3.831, -6.319], [2.561, 1.278, -6.307], [5.118, 3.832, -6.308], [3.847, 1.276, -5.417], [1.278, 1.278, -5.415], [3.836, 3.834, -5.413], [1.292, 3.831, -5.414], [1.28, 5.111, -4.517], [1.283, 2.554, -4.514], [3.836, 5.111, -4.515], [3.834, 2.554, -4.518], [2.559, 2.553, -3.613], [2.558, 0.002, -3.615], [5.112, 2.558, -3.616], [5.114, -0.002, -3.615], [2.555, 3.832, -2.71], [2.555, 1.278, -2.71], [5.11, 3.832, -2.71], [5.11, 1.278, -2.71], [3.832, 1.278, -1.807], [3.832, 3.832, -1.807], [1.278, 1.278, -1.807], [1.278, 3.832, -1.807], [3.832, 2.555, -0.903], [3.832, 5.11, -0.903], [1.278, 2.555, -0.903], [1.278, 5.11, -0.903], [0.0, 0.0, 0.0], [0.0, 2.555, 0.0], [2.555, 0.0, 0.0], [2.555, 2.555, 0.0], [0.0, 1.278, 0.903], [0.0, 3.832, 0.903], [2.555, 1.278, 0.903], [2.555, 3.832, 0.903], [1.278, 3.832, 1.807], [1.278, 1.278, 1.807], [3.832, 3.832, 1.807], [3.832, 1.278, 1.807], [1.278, 5.11, 2.71], [1.278, 2.555, 2.71], [3.832, 5.11, 2.71], [3.832, 2.555, 2.71], [2.558, 2.553, 3.616], [2.552, -0.003, 3.614], [-0.003, 2.554, 3.617], [0.002, -0.002, 3.614], [5.104, 1.274, 4.517], [0.0, 3.833, 4.519], [2.553, 1.274, 4.516], [2.546, 3.831, 4.518], [1.274, 3.825, 5.422], [3.828, 1.273, 5.419], [1.274, 1.283, 5.414], [3.828, 3.837, 5.413], [3.827, 2.558, 6.31], [1.27, 5.112, 6.307], [3.825, -0.002, 6.322], [1.271, 2.551, 6.322], [2.49, 0.001, 7.242], [5.047, 2.556, 7.239], [2.604, 2.556, 7.238], [0.05, 0.001, 7.24], [2.552, 3.832, 8.148], [5.101, 1.28, 8.148], [5.101, 3.832, 8.149], [2.552, 1.28, 8.149], [3.827, 0.001, 9.297], [1.272, 2.556, 9.295], [-0.004, 1.283, 11.662], [2.551, 3.837, 11.662], [2.551, 1.283, 11.666], [-0.003, 3.838, 11.666], [3.83, 2.561, 13.87], [1.275, 0.006, 13.87], [1.276, 2.561, 14.662], [3.831, 0.006, 14.662], [2.555, 1.283, 16.432], [-0.0, 3.838, 16.432], [-0.0, 1.283, 17.225], [2.555, 3.838, 17.225]]}}], "notes_on_the_results": {"notes": ["in cell 1 the two interfaces together hold much more N than the semiconductor's formula gives, as the search could add and remove atoms; a real contact with less N to draw on could have another barrier", "the search could add or remove atoms at the chemical potentials given, as if from a reservoir, and the interface energy includes what that gained; had the two crystals been their only source, with pure elements left over, the same cells would give 3.54 J/m², or less if those elements reacted in turn"]}, "run_times": ["structure search with the learned potential PET-MAD (96 atoms): 605 s on 16 vCPUs (AMD EPYC).", "r²SCAN relaxation in our DFT code (96 atoms): 139 s on 16 vCPUs (AMD EPYC).", "r²SCAN single point in our DFT code (96 atoms): 177 s on 16 vCPUs (AMD EPYC)."]}